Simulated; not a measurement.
{"material": "amorphous SiO₂/largely crystalline HfO₂ with an oxide layer of 50% Ce and 50% Y", "family": "dipole layers between amorphous silica and largely crystalline hafnia", "design": {"dopant": "Y", "codopant": "Ce", "share": 50}, "added_cations_1e14_per_cm2": {"Ce": 3.63, "Y": 3.63}, "method": "Learned potentials made this structure. NEP89 quenched the two films, and PET-MAD relaxed them, and then, with every mass set to 25 u, melted the middle of the stack at 5000 K, held it at 3200 K for 4.5 ps, cooled it to 1400 K in 9 ps and then to 100 K, and relaxed it. r²SCAN at 500 eV (PAW, Γ point, dipole correction) then relaxed it for up to 12 steps, towards 0.12 eV/Å. Atoms tagged 0 stayed where the potentials put them, and those tagged 2 moved as one body. The undoped stacks' and crystalline oxides' values were calculated beforehand in the DFT code, with the same PAW files. A threshold shift is the vacuum step of a blank, which is the same stack with a layer of HfO₂, less this stack's.", "check_against_measurements": "This method missed its check: for six elements, differences between mean shifts were 0.32 V off, where 0.25 was allowed and predicting no change gives 0.44. That supports a large change's direction, and not its size. The other quantities are unchecked. No measured shift was compared for Ce. Measured with Y alone, in other stacks: −0.14 V for 0.1 nm of its oxide, and −0.22 V for 0.7 nm (Zheng et al., IEEE Transactions on Electron Devices, 2022).", "limits": "There is no silicon channel, gate metal or fixed charge, and the layer was put at the interface by hand. The potentials have no explicit long-range electrostatics. PET-MAD's energies favour large dipoles more than r²SCAN's do, so it probably exaggerates differences between layers. The slab's free faces can set its gap. The melt's height is fixed by an assumed volume for each oxide, which the added thickness mostly repeats.", "note": "This is one small glass. Its step scatters from glass to glass by 0.6 to 1.2 V, depending on the layer, so only the mean of many is a prediction. A state's shares are as the DFT code divides it among the atoms, and another division would give other shares.", "zero_of_the_shifts": "The blank only adds HfO₂ to HfO₂, which should shift nothing, yet its vacuum step lies 0.26 ± 0.05 V from that of the stack with no layer, for an unknown cause. So the zero of these shifts is unsure by about that much, and those from the blank were mostly more negative than the measured ones.", "threshold_shift_of_all_cells_V": {"mean": -0.413, "standard_error": 0.062, "cells": 125, "mean_from_the_stack_with_no_layer": -0.145}, "r2SCAN": {"vacuum_step_hafnia_less_silica_eV": -0.735, "slab_gap_eV": 0.878, "highest_filled_state_shares": {"O": 0.93, "Si": 0.0, "Hf": 0.04, "Y": 0.0, "Ce": 0.02}, "lowest_empty_state_shares": {"O": 0.03, "Si": 0.0, "Hf": 0.0, "Y": 0.0, "Ce": 0.96}, "threshold_shift_V": -0.41, "largest_force_left_eV_per_angstrom": 0.074, "dopants": {"Ce": {"effective_coordination_number": 4.45, "oxygen_bond_angstrom": 2.207, "share_of_its_oxygens_on_Si": 0.53, "share_of_its_oxygens_on_Hf": 0.47}, "Y": {"effective_coordination_number": 4.58, "oxygen_bond_angstrom": 2.23, "share_of_its_oxygens_on_Si": 0.67, "share_of_its_oxygens_on_Hf": 0.33}}, "Si_O_Si_bridges": 37, "oxygens_on_one_Si": 23, "O_O_bonds": 0}, "structure_from_the_learned_potentials": {"cell_angstrom": [10.5, 10.5, 29.0], "elements": "O O O O O O O O O Si O O Si Si O Si Si Si O O O O O O O Si O O O O O Si O O O O O O O O O O Si Si Si O Si O O O Si O O O Si Si O O Si Si Si O Si O Si Si O O Si O Si Si O Hf O O Hf Hf Hf O O Hf Hf O O O O Hf O O O O Hf Hf Hf Hf Hf O O O O Hf Hf O O O Hf O Hf O O O Hf Hf O O Hf O O Hf O Hf O O O Hf Hf O O O O O O Hf O O O O O O O O O O O Y O Ce O O O O O Ce Ce O Y O Ce O O O O O Y Y", "tags": "0110111011010100010100100010011100100001110011011111110100010000010011112111221212211112112211111122211222221222112122222212122111112212221211111111111111111111111111", "positions_angstrom": [[2.528, 2.356, 7.627], [3.892, 9.008, 9.19], [9.654, 0.544, 10.42], [9.384, 2.866, 5.354], [2.399, 0.192, 11.654], [9.588, 3.682, 17.71], [0.464, 7.458, 12.772], [5.701, 1.542, 8.012], [5.028, 1.767, 10.487], [2.387, 8.464, 9.499], [9.777, 0.232, 5.624], [3.139, 2.727, 11.963], [1.121, 2.605, 8.401], [4.765, 6.444, 13.276], [4.651, 5.591, 5.084], [5.046, 5.304, 8.238], [5.757, 1.38, 6.399], [10.113, 9.723, 9.573], [10.267, 6.33, 7.439], [10.118, 9.915, 12.695], [6.161, 8.542, 7.742], [0.676, 4.146, 8.244], [8.586, 4.424, 12.622], [8.3, 8.687, 6.072], [2.06, 7.514, 8.225], [2.782, 2.344, 6.008], [8.426, 1.511, 12.697], [6.246, 7.569, 5.299], [6.214, 5.723, 7.206], [9.642, 8.468, 10.55], [1.229, 9.628, 9.416], [9.775, 2.368, 16.691], [2.756, 3.814, 5.32], [6.211, 10.37, 5.925], [7.393, 2.811, 9.91], [10.495, 1.789, 7.559], [9.468, 9.701, 8.078], [2.093, 6.323, 5.915], [4.251, 1.66, 5.786], [5.921, 3.295, 12.486], [1.483, 2.245, 9.934], [6.245, 8.702, 10.354], [6.706, 8.83, 6.245], [8.045, 3.649, 5.94], [5.448, 0.608, 14.456], [5.402, 3.796, 18.732], [3.29, 5.213, 5.903], [0.163, 5.777, 16.092], [0.522, 1.91, 12.258], [4.987, 6.609, 9.213], [4.75, 2.264, 12.011], [5.397, 4.038, 9.182], [6.401, 1.828, 14.972], [8.458, 7.76, 12.9], [1.117, 7.121, 6.954], [9.751, 0.91, 12.03], [1.428, 1.684, 5.359], [7.371, 4.934, 5.112], [9.78, 4.975, 8.206], [1.926, 1.712, 11.43], [6.162, 5.963, 5.601], [6.855, 2.518, 5.964], [9.676, 9.382, 6.507], [8.59, 4.231, 7.38], [10.389, 1.69, 5.928], [5.344, 8.251, 9.125], [3.717, 4.89, 7.433], [0.492, 8.458, 6.262], [6.026, 5.156, 15.897], [9.198, 5.26, 9.697], [5.933, 2.451, 9.334], [9.758, 8.384, 12.185], [3.56, 9.135, 23.916], [2.342, 0.804, 16.49], [1.984, 10.348, 14.684], [6.883, 0.211, 20.255], [1.812, 2.734, 23.486], [1.812, 7.983, 23.483], [0.332, 5.401, 18.161], [7.063, 6.694, 23.852], [4.334, 0.808, 15.646], [3.561, 5.319, 22.385], [5.312, 7.982, 23.484], [3.055, 9.455, 17.208], [9.107, 1.164, 17.584], [10.238, 5.679, 20.152], [9.054, 2.743, 15.283], [0.065, 0.069, 22.385], [1.358, 3.49, 19.189], [3.648, 2.547, 20.129], [0.059, 3.885, 23.909], [5.31, 9.449, 22.096], [3.269, 4.071, 18.748], [5.272, 2.434, 16.75], [5.704, 2.154, 19.971], [5.405, 6.379, 19.437], [8.827, 0.543, 19.447], [4.675, 4.172, 15.77], [0.062, 6.695, 23.852], [3.563, 1.445, 23.858], [1.812, 4.198, 22.094], [7.721, 3.022, 13.889], [5.426, 9.551, 19.209], [8.814, 9.453, 22.092], [1.814, 1.472, 21.904], [8.815, 6.724, 21.898], [8.812, 2.732, 23.479], [0.062, 9.136, 23.91], [8.7, 7.19, 19.793], [7.059, 3.883, 23.905], [5.308, 1.47, 21.898], [7.063, 1.443, 23.849], [7.737, 4.284, 18.482], [1.849, 1.672, 19.847], [5.312, 6.721, 21.9], [3.763, 5.428, 20.17], [5.31, 2.733, 23.479], [8.811, 4.202, 22.091], [8.817, 1.473, 21.896], [0.061, 5.318, 22.384], [1.814, 6.72, 21.9], [7.062, 0.067, 22.383], [7.675, 2.612, 19.595], [3.562, 3.886, 23.911], [2.334, 5.33, 17.526], [7.061, 5.318, 22.384], [3.562, 0.068, 22.389], [0.822, 7.44, 18.514], [4.842, 0.943, 12.982], [6.879, 3.751, 16.778], [7.138, 5.454, 20.155], [9.062, 9.085, 19.286], [1.814, 9.447, 22.092], [8.813, 7.985, 23.48], [6.665, 7.96, 19.761], [3.561, 6.693, 23.856], [0.062, 1.444, 23.855], [5.309, 4.2, 22.089], [4.139, 7.928, 19.059], [7.062, 9.134, 23.909], [2.753, 7.554, 15.146], [3.566, 10.374, 20.193], [7.336, 5.024, 14.836], [0.802, 2.071, 16.29], [5.304, 6.414, 14.858], [2.236, 5.423, 15.286], [5.476, 1.08, 18.333], [7.404, 4.741, 10.939], [0.824, 4.99, 13.601], [8.728, 6.091, 18.126], [1.535, 0.464, 18.31], [5.919, 9.166, 17.352], [4.379, 8.044, 13.063], [4.525, 8.313, 16.129], [2.284, 9.094, 13.178], [3.434, 5.555, 13.104], [6.447, 8.576, 12.425], [5.835, 6.076, 17.345], [2.013, 8.846, 19.172], [6.052, 9.644, 14.411], [2.307, 7.629, 10.883], [0.126, 0.534, 20.336], [6.021, 6.283, 12.254], [3.32, 2.47, 17.332], [1.674, 5.678, 11.85], [9.462, 5.867, 14.301]]}, "structure_after_r2SCAN": {"cell_angstrom": [10.5, 10.5, 29.0], "elements": "O O O O O O O O O Si O O Si Si O Si Si Si O O O O O O O Si O O O O O Si O O O O O O O O O O Si Si Si O Si O O O Si O O O Si Si O O Si Si Si O Si O Si Si O O Si O Si Si O Hf O O Hf Hf Hf O O Hf Hf O O O O Hf O O O O Hf Hf Hf Hf Hf O O O O Hf Hf O O O Hf O Hf O O O Hf Hf O O Hf O O Hf O Hf O O O Hf Hf O O O O O O Hf O O O O O O O O O O O Y O Ce O O O O O Ce Ce O Y O Ce O O O O O Y Y", "tags": "0110111011010100010100100010011100100001110011011111110100010000010011112111221212211112112211111122211222221222112122222212122111112212221211111111111111111111111111", "positions_angstrom": [[2.528, 2.356, 7.627], [3.895, 9.03, 9.169], [9.629, 0.493, 10.385], [9.384, 2.866, 5.354], [2.323, 0.064, 11.522], [9.545, 3.654, 17.423], [0.389, 7.344, 12.651], [5.701, 1.542, 8.012], [4.914, 1.767, 10.398], [2.377, 8.522, 9.452], [9.777, 0.232, 5.624], [3.083, 2.526, 12.041], [1.121, 2.605, 8.401], [4.64, 6.346, 12.919], [4.651, 5.591, 5.084], [5.046, 5.304, 8.238], [5.757, 1.38, 6.399], [10.138, 9.709, 9.534], [10.267, 6.33, 7.439], [9.925, 9.784, 12.645], [6.161, 8.542, 7.742], [0.676, 4.146, 8.244], [8.522, 4.262, 12.419], [8.3, 8.687, 6.072], [2.06, 7.514, 8.225], [2.782, 2.344, 6.008], [8.31, 1.405, 12.598], [6.246, 7.569, 5.299], [6.214, 5.723, 7.206], [9.711, 8.396, 10.434], [1.243, 9.688, 9.29], [9.769, 2.371, 16.385], [2.756, 3.814, 5.32], [6.211, 10.37, 5.925], [7.359, 2.759, 9.905], [10.495, 1.789, 7.559], [9.468, 9.701, 8.078], [2.093, 6.323, 5.915], [4.251, 1.66, 5.786], [5.809, 3.198, 12.449], [1.446, 2.265, 9.955], [6.278, 8.699, 10.301], [6.706, 8.83, 6.245], [8.045, 3.649, 5.94], [5.405, 0.426, 14.301], [5.363, 3.798, 18.382], [3.29, 5.213, 5.903], [0.164, 5.636, 15.771], [0.46, 1.748, 12.27], [4.956, 6.62, 9.186], [4.686, 2.132, 11.957], [5.415, 4.043, 9.172], [6.428, 1.582, 14.831], [8.389, 7.541, 12.657], [1.117, 7.121, 6.954], [9.664, 0.803, 12.002], [1.428, 1.684, 5.359], [7.371, 4.934, 5.112], [9.78, 4.975, 8.206], [1.855, 1.594, 11.425], [6.162, 5.963, 5.601], [6.855, 2.518, 5.964], [9.676, 9.382, 6.507], [8.59, 4.231, 7.38], [10.389, 1.69, 5.928], [5.334, 8.256, 9.108], [3.717, 4.89, 7.433], [0.492, 8.458, 6.262], [5.926, 5.102, 15.546], [9.284, 5.267, 9.717], [5.897, 2.436, 9.325], [9.693, 8.27, 12.061], [3.519, 9.109, 23.541], [2.26, 0.751, 16.151], [1.846, 10.292, 14.426], [6.853, 0.206, 19.898], [1.77, 2.709, 23.111], [1.77, 7.958, 23.108], [0.318, 5.351, 17.825], [7.022, 6.668, 23.477], [4.221, 0.798, 15.35], [3.519, 5.294, 22.01], [5.27, 7.957, 23.109], [2.909, 9.327, 16.833], [9.107, 1.137, 17.226], [10.198, 5.652, 19.791], [9.048, 2.821, 15.006], [0.023, 0.044, 22.01], [1.324, 3.49, 18.822], [3.612, 2.544, 19.788], [0.018, 3.859, 23.534], [5.268, 9.424, 21.721], [3.231, 4.063, 18.389], [5.194, 2.376, 16.452], [5.662, 2.166, 19.636], [5.36, 6.365, 19.172], [8.795, 0.548, 19.097], [4.586, 4.094, 15.429], [0.021, 6.67, 23.477], [3.521, 1.419, 23.483], [1.77, 4.173, 21.719], [7.588, 2.936, 13.737], [5.393, 9.544, 18.914], [8.772, 9.428, 21.717], [1.772, 1.446, 21.529], [8.773, 6.699, 21.523], [8.77, 2.707, 23.104], [0.021, 9.111, 23.535], [8.683, 7.179, 19.416], [7.017, 3.857, 23.53], [5.266, 1.445, 21.523], [7.021, 1.418, 23.474], [7.683, 4.268, 18.11], [1.818, 1.666, 19.482], [5.27, 6.696, 21.525], [3.702, 5.421, 19.828], [5.268, 2.708, 23.104], [8.769, 4.176, 21.716], [8.775, 1.448, 21.521], [0.019, 5.293, 22.009], [1.772, 6.695, 21.525], [7.02, 0.041, 22.008], [7.634, 2.59, 19.205], [3.52, 3.86, 23.536], [2.344, 5.36, 17.174], [7.019, 5.293, 22.008], [3.52, 0.042, 22.014], [0.7, 7.411, 18.163], [4.94, 0.727, 12.772], [6.806, 3.706, 16.398], [7.104, 5.425, 19.788], [9.031, 9.087, 18.928], [1.773, 9.422, 21.717], [8.771, 7.96, 23.105], [6.632, 7.941, 19.44], [3.52, 6.668, 23.48], [0.02, 1.418, 23.48], [5.267, 4.174, 21.714], [4.114, 7.897, 18.653], [7.02, 9.109, 23.534], [2.681, 7.43, 14.752], [3.524, 10.335, 19.824], [7.242, 5.024, 14.512], [0.797, 2.111, 15.97], [5.15, 6.314, 14.507], [2.202, 5.26, 14.911], [5.4, 1.064, 18.03], [7.38, 4.731, 10.818], [0.759, 4.848, 13.25], [8.682, 6.07, 17.756], [1.496, 0.41, 17.98], [5.837, 9.17, 17.055], [4.325, 7.937, 12.664], [4.458, 8.081, 16.007], [2.237, 8.91, 13.018], [3.321, 5.466, 12.685], [6.423, 8.488, 12.345], [5.742, 6.059, 16.972], [1.943, 8.8, 18.799], [5.868, 9.41, 14.332], [2.206, 7.673, 10.812], [0.089, 0.541, 19.968], [5.961, 6.148, 11.982], [3.251, 2.434, 17.036], [1.487, 5.642, 11.511], [9.421, 5.709, 14.05]]}, "run_times": ["melt and quench of 2 cells with the learned potential PET-MAD, 64 runs (166 atoms): 2,122 to 6,489 s each on 4 vCPUs (AMD EPYC, Intel Xeon).", "r²SCAN relaxation, 128 runs (166 atoms): 437 to 18,633 s each on 16 vCPUs (AMD EPYC, Intel Xeon).", "HSE06 single point, 4 runs (166 atoms): 492 to 839 s each on 16 vCPUs (AMD EPYC)."]}